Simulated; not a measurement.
{"formula": "La3PdGa10", "space_group": "Pmmm", "property": "Bader charges", "method": {"name": "r²SCAN, with Bader's analysis of the density", "program": "our DFT code", "known_error": "In our tests on over 100 crystals, our DFT code's and VASP's mean charges of an element differed by 0.01 e in the median, and by about 0.3 e at most, in perchlorates, where our DFT code's match a calculation with all the electrons."}, "notes": ["Sites are numbered by element in the order of the structure's list, and are given only where an element's atoms differ by 0.05 e or more.", "A Bader charge is not an oxidation state: in a salt it's usually smaller, and in an alloy it also counts how the atoms share the space.", "Our own script averages the atoms' charges, and gives any maximum of the density on a bond between two like atoms of a non-metal or metalloid to those atoms.", "Electrons between the atoms, as in an electride, count as an atom's unless the density has a maximum there."], "structure": {"cell": {"a": 4.34, "b": 4.416, "c": 15.322}, "sites": [["La", "1a", 0, 0, 0], ["La", "2s", 0.5, 0, 0.252], ["Pd", "1d", 0.5, 0, 0.5], ["Ga", "2q", 0, 0, 0.4118], ["Ga", "2r", 0, 0.5, 0.1575], ["Ga", "2r", 0, 0.5, 0.3168], ["Ga", "2t", 0.5, 0.5, 0.0808], ["Ga", "2t", 0.5, 0.5, 0.4125]], "relaxed_in": "r²SCAN", "starting_structure": "a calculated one, made by putting other elements into a structure from the Materials Project or the Crystallography Open Database and relaxing it with the learned potential PET-OMat"}, "values": {"mean_charges_e": {"La": 1.45, "Pd": -0.95, "Ga": -0.34}, "charges_of_unlike_sites_e": {"Ga1": 0.1, "Ga2": -0.7, "Ga3": -0.51, "Ga4": -0.67, "Ga5": 0.09}, "mean_basin_volumes_Å3": {"La": 23.6, "Pd": 19.9, "Ga": 20.3}}, "ground_state": {"method": "r²SCAN", "program": "our DFT code", "energy_above_hull_meV_per_atom": 0, "magnetic_order": "none"}, "run_times": {"this_property": ["Our DFT code, r²SCAN single point with Bader charges (14 atoms, 288 k-points): 28 s on 16 vCPUs (AMD EPYC)."]}}